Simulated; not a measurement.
{"formula": "Al7BN8", "space_group": "Cm", "property": "a dopant's or impurity's charge states, levels and formation energy", "of": {"defect": "Ta on B's site"}, "series": ["Guests on B's site in Al7BN8 (Cm)", "Ta on B's site in different crystals"], "results": {"r²SCAN": {"method": {"name": "r²SCAN supercell at one k-point, searched from several starting structures in PBEsol, corrected for its size, and set against HSE06's band edges, with the energies of the states that are stable or nearly so from a larger supercell of 240 atoms", "program": "VASP 6.6.1 for the supercells and the alignment of the band edges, and our DFT code for the host's permittivities, gap in HSE06 and competing phases, with our own scripts for the search, the relaxations and the size correction", "known_error": "As it's run here, against 33 measured levels of 4d and 5d metals on a site (21 in Si or Ge), this method was 0.18 eV off on average, or 14% of the gap (35% at worst), and mostly too high, where guessing mid-gap is 26% off. Any that it didn't find in the gap (5) count as at its edge. That passed our mark. The tests of the method as it's run here weren't blind: the calculation, and our rules for which values count, were refined after results on those cases had been seen, though nothing was fitted to them. Formation energies were checked only for 8 interstitial 3d metals in Si, and were 0.43 eV (16%) from measured ones on average, and mostly too low.", "formation_energies": "They are VASP's, all lowered by 0.10 eV, which is our DFT code's difference from it on single points at a charge of +2, each with its own elements. That is because VASP's PAW files here are lighter."}, "values": {"host_band_gap_in_HSE06_eV": 5.08, "stable_charges": [2, 1, 0, -1], "transition_levels": [{"charges": "+2/+1", "above_valence_band_eV": 3.13, "below_conduction_band_eV": 1.96}, {"charges": "+1/0", "above_valence_band_eV": 3.73, "below_conduction_band_eV": 1.35}, {"charges": "0/-1", "above_valence_band_eV": 4.82, "below_conduction_band_eV": 0.26}], "formation_energy_with_fermi_level_at_valence_band_top_eV": {"+2": -5.67, "+1": -2.55, "0": 1.18, "-1": 6.01, "-2": 11.15, "-3": 16.55, "-4": 22.1}, "formation_energy_with_fermi_level_in_mid_gap_eV": -0.59, "growth_for_these_energies": {"favours_the_defect": "most", "chemical_potentials_from_elements_at_0_K_eV": {"Ta": -0.86, "B": -0.91}, "in_equilibrium_with": ["the phases into which the crystal would decompose, in its place", "solid TaN from the Materials Project", "solid BN from the Materials Project"]}, "unpaired_electrons": {"+2": 0, "+1": 1, "0": 2, "-1": 3}, "capture_of_a_carrier": {"charge_before": 1, "captures": "hole", "zero_phonon_line_eV": 3.13, "relaxation_energy_eV": 0.81, "mean_phonon_energy_meV": 82, "huang_rhys_factor": 9.9, "classical_barrier_to_nonradiative_capture_eV": 1.65, "emission_peak_if_radiative_eV": 2.31, "emission_width_at_300_K_eV": 0.63}}, "bader_charges": {"method": "Bader's partition of r²SCAN's density in our DFT code, on VASP's structures and spins, in units of e. They are usually much smaller than formal charges.", "by_the_cell's_charge": {"+2": {"guest": 2.58, "atom_that_it_replaces": 2.16, "nearest_neighbours": [{"element": "N", "count": 4, "mean_charge": -2.15, "in_the_perfect_crystal": -2.41}]}, "+1": {"guest": 2.23, "atom_that_it_replaces": 2.16, "nearest_neighbours": [{"element": "N", "count": 4, "mean_charge": -2.25, "in_the_perfect_crystal": -2.41}]}, "0": {"guest": 1.83, "atom_that_it_replaces": 2.16, "nearest_neighbours": [{"element": "N", "count": 4, "mean_charge": -2.33, "in_the_perfect_crystal": -2.41}]}, "−1": {"guest": 1.39, "atom_that_it_replaces": 2.16, "nearest_neighbours": [{"element": "N", "count": 4, "mean_charge": -2.38, "in_the_perfect_crystal": -2.41}]}}}, "second_code": {"method": "Our DFT code repeated the stable states in r²SCAN as single points on VASP's structures and spins, with its own PAW files and its own energies of the elements. It then searched each for a lower electronic state, with the spin free and the atoms held. The structures, the band edges, any change in a larger supercell and any hydrogen-like estimate are taken from the first calculation, so those aren't checked.", "levels_above_valence_band": {"(+2/+1)": {"VASP_eV": 3.13, "dft_eV": 3.15, "difference_as_percent_of_the_gap": 0.5}, "(+1/0)": {"VASP_eV": 3.73, "dft_eV": 3.74, "difference_as_percent_of_the_gap": 0.2}, "(0/−1)": {"VASP_eV": 4.82, "dft_eV": 4.82, "difference_as_percent_of_the_gap": -0.1}}, "formation_energy_from_the_elements_in_mid_gap": {"VASP_eV": -0.44, "dft_eV": -0.54, "difference_as_percent": -23.9}, "search_by_charge": {"+2": "It found no state more than 0.05 eV lower.", "+1": "It found no state more than 0.05 eV lower.", "0": "It found no state more than 0.05 eV lower.", "−1": "It found no state more than 0.05 eV lower."}}, "g0w0": {"method": "Our DFT code ran G₀W₀ from r²SCAN, without spin–orbit coupling, on the host's own cell, with a k-mesh of 3×3×3, and on the defect's closed shells, with the supercell's 96 sites and one k-point. A closed shell's quasiparticle gives the level with the atoms held, and our own code corrects that for the cell's size, taking its charge as a point. VASP's energy of the relaxation that follows is added where an electron leaves, and subtracted where one arrives. A level that takes several electrons at once is the mean of its steps. These levels weren't converged in the cell's size or checked against measurements, and a d or f level can depend strongly on the functional from which G₀W₀ starts.", "host's_gap_eV": 5.84, "levels": {"(+2/+1)": {"r²SCAN's_level_as_percent_of_HSE06's_gap": 61, "G₀W₀'s_level_above_its_valence_band_eV": 3.35, "as_percent_of_its_gap": 57, "steps": [{"from_charge": 2, "to_charge": 1, "G₀W₀'s_level_with_the_atoms_held_eV": 4.11, "r²SCAN's_relaxation_energy_eV": 0.79, "change_in_a_larger_supercell_eV": 0.03}]}}}}, "HSE06": {"method": {"name": "HSE06 supercell at one k-point, with the atoms relaxed from where r²SCAN left them after a search in PBEsol, and corrected for its size, with r²SCAN's changes of energy in a larger supercell of 240 atoms", "program": "Our DFT code, after the semilocal runs in VASP 6.6.1, with our own scripts for the search, the relaxations and the size correction", "known_error": "As it's run here, against 33 measured levels of 4d and 5d metals on a site (21 in Si or Ge), this method was 0.12 eV off on average, or 10% of the gap (32% at worst), and mostly too high, where guessing mid-gap is 26% off. Any that it didn't find in the gap (6) count as at its edge. That passed our mark. The tests of the method as it's run here weren't blind: the calculation, and our rules for which values count, were refined after results on those cases had been seen, though nothing was fitted to them."}, "values": {"host_band_gap_eV": 5.04, "stable_charges": [2, 1, 0, -1, -2], "transition_levels": [{"charges": "+2/+1", "above_valence_band_eV": 2.98, "below_conduction_band_eV": 2.06}, {"charges": "+1/0", "above_valence_band_eV": 3.61, "below_conduction_band_eV": 1.43}, {"charges": "0/-1", "above_valence_band_eV": 4.75, "below_conduction_band_eV": 0.3}, {"charges": "-1/-2", "above_valence_band_eV": 4.9, "below_conduction_band_eV": 0.14}], "capture_of_a_carrier": {"charge_before": 1, "captures": "hole", "zero_phonon_line_eV": 2.98, "relaxation_energy_eV": 0.85, "mean_phonon_energy_meV": 84, "huang_rhys_factor": 10.1, "classical_barrier_to_nonradiative_capture_eV": 1.34, "emission_peak_if_radiative_eV": 2.13, "emission_width_at_300_K_eV": 0.66}}}, "DD-RSH-CAM": {"method": {"name": "DD-RSH-CAM supercell at one k-point, with the atoms relaxed from where r²SCAN left them after a search in PBEsol, and corrected for its size, with r²SCAN's changes of energy in a larger supercell of 240 atoms", "program": "Our DFT code, after the semilocal runs in VASP 6.6.1, with our own scripts for the search, the relaxations and the size correction", "known_error": "As it's run here, against 31 measured levels of 4d and 5d metals on a site (21 in Si or Ge), this method was 0.17 eV off on average, or 13% of the gap (32% at worst), and mostly too high, where guessing mid-gap is 25% off. Any that it didn't find in the gap (6) count as at its edge. That passed our mark. It gave no value for 2 more. The tests of the method as it's run here weren't blind: the calculation, and our rules for which values count, were refined after results on those cases had been seen, though nothing was fitted to them."}, "values": {"host_band_gap_eV": 5.89, "stable_charges": [2, 1, 0, -1, -2, -4], "further_charges_may_be_stable": true, "transition_levels": [{"charges": "+2/+1", "above_valence_band_eV": 3.49, "below_conduction_band_eV": 2.4}, {"charges": "+1/0", "above_valence_band_eV": 4.12, "below_conduction_band_eV": 1.77}, {"charges": "0/-1", "above_valence_band_eV": 5.33, "below_conduction_band_eV": 0.57}, {"charges": "-1/-2", "above_valence_band_eV": 5.54, "below_conduction_band_eV": 0.36}, {"charges": "-2/-4", "above_valence_band_eV": 5.87, "below_conduction_band_eV": 0.02}], "capture_of_a_carrier": {"charge_before": 1, "captures": "hole", "zero_phonon_line_eV": 3.49, "relaxation_energy_eV": 0.9, "mean_phonon_energy_meV": 85, "huang_rhys_factor": 10.5, "classical_barrier_to_nonradiative_capture_eV": 1.87, "emission_peak_if_radiative_eV": 2.59, "emission_width_at_300_K_eV": 0.68}}}}, "agreement": "The functionals r²SCAN, HSE06 and DD-RSH-CAM agree that this defect can turn positive (a donor level) or negative (an acceptor level), but not on its charges: in r²SCAN it is stable at a charge of +2, +1, 0 and −1; in HSE06 at +2, +1, 0, −1 and −2; in DD-RSH-CAM at +2, +1, 0, −1, −2 and −4. A level counts here however deep it is, and needn't dope the crystal. Further charges may be stable in DD-RSH-CAM. Of the levels that can be compared, (0/−1) differs most: r²SCAN, HSE06 and DD-RSH-CAM put it 95%, 94% and 90% of the way up their gaps, and differ by 5% of the gap. These results aren't independent: the hybrids start from r²SCAN's structures and spins, or from each other's, and try no other charge, and r²SCAN takes HSE06's band edges.", "formation_energy_from_the_elements_in_mid_gap": {"about": "The guest comes from its element at 0 K, and any atom that it replaces returns to its own, so no compound limits their chemical potentials. The Fermi level is in the middle of HSE06's gap, and each method has its own lowest charge there. The elements have r²SCAN's structures and magnetic orders in each method, but for weak moments and moves worth under 0.05 eV, and any change that r²SCAN found in a larger supercell is added in each. Unless it's noted otherwise, the r²SCAN and rev-vdW-DF2 values are VASP's, shifted by our DFT code's difference from it on single points in r²SCAN. The HSE06 value comes from the same code and supercells as its levels, with no dispersion forces. The rev-vdW-DF2 value comes from single points in VASP on r²SCAN's structures and spins, at each charge within 0.5 eV of the lowest in r²SCAN. HSE06's and rev-vdW-DF2's formation energies haven't been checked against measurements. HSE06's value rests on elemental Ta, and a hybrid is poorly suited to a metal with partly filled d bands.", "r²SCAN": {"program": "VASP, shifted towards our DFT code", "charge": 2, "energy_eV": -0.54}, "HSE06": {"program": "our DFT code", "charge": 2, "energy_eV": -0.41, "by_charge_with_fermi_level_at_valence_band_top_eV": {"+2": -5.45, "+1": -2.47, "0": 1.14, "−1": 5.89, "−2": 10.8}}, "rev-vdW-DF2": {"program": "VASP, shifted towards our DFT code", "charge": 2, "energy_eV": 0.08}, "agreement": {"on_the_sign": "too near zero to tell", "spread_eV": 0.62, "spread_as_percent_of_the_mean_size": 181}}, "explaining_quantities": {"about": "These are for the first supercell, and the charges that came out stable, except those whose energy is only an estimate. Each functional relaxes from the last one's structure, and stops once it's predicted to gain under 8 meV more (16 in r²SCAN, after its first step), so distances may be a few hundredths of an Å off its own minimum, or still the last one's. One k-point can split bonds that should be equal, by as much as 6% for a soft centre in a narrow gap, and so a splitting of that size doesn't show a real distortion. A guest's move off its site may be false too. Orbitals are Kohn–Sham ones at the supercell's one k-point, which misses the band edges, and count from that functional's own valence-band top with no correction for the cell's charge, so they aren't transition levels. The nearest atoms needn't all be bonded.", "host_band_edges_on_r²SCAN's_structure_with_the_mean_potentials_aligned": {"r²SCAN": {"valence_band_top_eV": 0.0, "conduction_band_bottom_eV": 4.35}, "HSE06": {"valence_band_top_eV": -0.65, "conduction_band_bottom_eV": 4.43}}, "host_static_permittivity_in_r²SCAN_principal_values": [8.9, 9.5, 9.6], "r²SCAN": {"moments_and_shares": "within VASP's atomic spheres", "nearest_atoms_of_the_replaced_atom_Å": {"N": [1.63, 1.68, 1.71, 1.71]}, "by_charge": {"+2": {"nearest_atoms_Å": {"N": [1.95, 1.96, 1.96, 1.96]}, "guest_off_its_site_Å": 0.15, "largest_move_of_a_host_atom_Å": 0.3, "the_cell's_moment_μB": 0, "highest_filled_orbital": {"eV": -0.26, "percent_on_the_guest": 0}, "lowest_empty_orbital": {"eV": 3.22, "percent_on_the_guest": 77}}, "+1": {"nearest_atoms_Å": {"N": [1.97, 1.99, 2.05, 2.1]}, "guest_off_its_site_Å": 0.3, "largest_move_of_a_host_atom_Å": 0.39, "the_cell's_moment_μB": 1, "moment_on_the_guest_μB": 0.63, "highest_filled_orbital": {"eV": 2.73, "percent_on_the_guest": 77}, "lowest_empty_orbital": {"eV": 3.49, "percent_on_the_guest": 78}}, "0": {"nearest_atoms_Å": {"N": [2.08, 2.08, 2.09, 2.21, 2.59]}, "guest_off_its_site_Å": 0.36, "largest_move_of_a_host_atom_Å": 0.47, "the_cell's_moment_μB": 2, "moment_on_the_guest_μB": 1.21, "highest_filled_orbital": {"eV": 3.06, "percent_on_the_guest": 78}, "lowest_empty_orbital": {"eV": 4.49, "percent_on_the_guest": 65}}, "-1": {"nearest_atoms_Å": {"N": [2.14, 2.14, 2.19, 2.2, 2.65]}, "guest_off_its_site_Å": 0.34, "largest_move_of_a_host_atom_Å": 0.58, "the_cell's_moment_μB": 3, "moment_on_the_guest_μB": 1.49, "highest_filled_orbital": {"eV": 3.5, "percent_on_the_guest": 59}, "lowest_empty_orbital": {"eV": 4.67, "percent_on_the_guest": 72}}}}, "HSE06": {"moments_and_shares": "Hirshfeld's and Voronoi's, in our DFT code", "nearest_atoms_of_the_replaced_atom_Å": {"N": [1.63, 1.68, 1.71, 1.71]}, "by_charge": {"+2": {"nearest_atoms_Å": {"N": [1.94, 1.94, 1.95, 1.95]}, "guest_off_its_site_Å": 0.15, "largest_move_of_a_host_atom_Å": 0.29, "the_cell's_moment_μB": 0, "highest_filled_orbital": {"eV": -0.28, "percent_on_the_guest": 0}, "lowest_empty_orbital": {"eV": 4.25, "percent_on_the_guest": 50}}, "+1": {"nearest_atoms_Å": {"N": [1.98, 1.99, 2.05, 2.09]}, "guest_off_its_site_Å": 0.3, "largest_move_of_a_host_atom_Å": 0.4, "the_cell's_moment_μB": 1, "moment_on_the_guest_μB": 0.66, "highest_filled_orbital": {"eV": 2.78, "percent_on_the_guest": 55}, "lowest_empty_orbital": {"eV": 4.43, "percent_on_the_guest": 52}}, "0": {"nearest_atoms_Å": {"N": [2.07, 2.07, 2.07, 2.21, 2.55]}, "guest_off_its_site_Å": 0.37, "largest_move_of_a_host_atom_Å": 0.47, "the_cell's_moment_μB": 2, "moment_on_the_guest_μB": 1.29, "highest_filled_orbital": {"eV": 3.21, "percent_on_the_guest": 56}, "lowest_empty_orbital": {"eV": 5.32, "percent_on_the_guest": 34}}, "-1": {"nearest_atoms_Å": {"N": [2.13, 2.14, 2.19, 2.2, 2.63]}, "guest_off_its_site_Å": 0.35, "largest_move_of_a_host_atom_Å": 0.59, "the_cell's_moment_μB": 3, "moment_on_the_guest_μB": 1.7, "highest_filled_orbital": {"eV": 3.82, "percent_on_the_guest": 37}, "lowest_empty_orbital": {"eV": 5.52, "percent_on_the_guest": 41}}, "-2": {"nearest_atoms_Å": {"N": [2.06, 2.06, 2.07, 2.22, 2.56]}, "guest_off_its_site_Å": 0.37, "largest_move_of_a_host_atom_Å": 0.48, "the_cell's_moment_μB": 2, "moment_on_the_guest_μB": 1.29, "highest_filled_orbital": {"eV": 3.09, "percent_on_the_guest": 6}, "lowest_empty_orbital": {"eV": 5.13, "percent_on_the_guest": 35}}}}, "DD-RSH-CAM": {"moments_and_shares": "Hirshfeld's and Voronoi's, in our DFT code", "nearest_atoms_of_the_replaced_atom_Å": {"N": [1.63, 1.68, 1.71, 1.71]}, "by_charge": {"+2": {"nearest_atoms_Å": {"N": [1.94, 1.95, 1.95, 1.95]}, "guest_off_its_site_Å": 0.15, "largest_move_of_a_host_atom_Å": 0.29, "the_cell's_moment_μB": 0, "highest_filled_orbital": {"eV": -0.29, "percent_on_the_guest": 0}, "lowest_empty_orbital": {"eV": 5.18, "percent_on_the_guest": 50}}, "+1": {"nearest_atoms_Å": {"N": [1.98, 1.99, 2.05, 2.1]}, "guest_off_its_site_Å": 0.29, "largest_move_of_a_host_atom_Å": 0.39, "the_cell's_moment_μB": 1, "moment_on_the_guest_μB": 0.68, "highest_filled_orbital": {"eV": 2.78, "percent_on_the_guest": 56}, "lowest_empty_orbital": {"eV": 5.41, "percent_on_the_guest": 51}}, "0": {"nearest_atoms_Å": {"N": [2.08, 2.08, 2.08, 2.22, 2.57]}, "guest_off_its_site_Å": 0.36, "largest_move_of_a_host_atom_Å": 0.47, "the_cell's_moment_μB": 2, "moment_on_the_guest_μB": 1.33, "highest_filled_orbital": {"eV": 3.23, "percent_on_the_guest": 57}, "lowest_empty_orbital": {"eV": 6.28, "percent_on_the_guest": 33}}, "-1": {"nearest_atoms_Å": {"N": [2.14, 2.14, 2.2, 2.2, 2.65]}, "guest_off_its_site_Å": 0.34, "largest_move_of_a_host_atom_Å": 0.58, "the_cell's_moment_μB": 3, "moment_on_the_guest_μB": 1.75, "highest_filled_orbital": {"eV": 3.99, "percent_on_the_guest": 37}, "lowest_empty_orbital": {"eV": 6.5, "percent_on_the_guest": 39}}, "-2": {"nearest_atoms_Å": {"N": [2.06, 2.07, 2.08, 2.23, 2.57]}, "guest_off_its_site_Å": 0.36, "largest_move_of_a_host_atom_Å": 0.47, "the_cell's_moment_μB": 2, "moment_on_the_guest_μB": 1.33, "highest_filled_orbital": {"eV": 3.32, "percent_on_the_guest": 1}, "lowest_empty_orbital": {"eV": 6.09, "percent_on_the_guest": 35}}, "-4": {"nearest_atoms_Å": {"N": [2.05, 2.07, 2.07, 2.23]}, "guest_off_its_site_Å": 0.35, "largest_move_of_a_host_atom_Å": 0.49, "the_cell's_moment_μB": 2, "moment_on_the_guest_μB": 1.34, "highest_filled_orbital": {"eV": 3.51, "percent_on_the_guest": 1}, "lowest_empty_orbital": {"eV": 5.9, "percent_on_the_guest": 35}}}}}, "structure": {"host": {"relaxed_in": "r²SCAN", "relaxed_by": "our DFT code", "cell": {"a": 9.766, "b": 6.092, "c": 7.183, "beta": 132.7}, "sites": [["Al", "2a", 0, 0, 0], ["Al", "2a", 0.0951, 0, 0.6771], ["Al", "2a", 0.5158, 0, 0.004], ["Al", "4b", 0.2637, 0.2519, 0.5113], ["Al", "4b", 0.3422, 0.2447, 0.1726], ["B", "2a", 0.5887, 0, 0.6741], ["N", "2a", 0.3234, 0, 0.0039], ["N", "2a", 0.4203, 0, 0.671], ["N", "2a", 0.7938, 0, 0.9766], ["N", "2a", 0.9055, 0, 0.6749], ["N", "4b", 0.0727, 0.2707, 0.5221], ["N", "4b", 0.1504, 0.2458, 0.1743]], "starting_structure": "an ordered model of a disordered alloy, made by putting other elements into a structure from the Materials Project or the Crystallography Open Database and relaxing it with the learned potential PET-OMat"}, "defect_in_r²SCAN": {"supercell_vectors_Å": [[9.766, 0.0, 0.005], [4.883, -9.137, 0.003], [-0.018, 0.0, -10.558]], "the_16_nearest_atoms_from_the_guest_by_charge_Å": {"+2": [["N", 0.45, 0.0, 1.9], ["N", -1.96, 0.0, 0.0], ["N", 0.52, -1.65, -0.93], ["N", 0.52, 1.65, -0.93], ["N", 2.79, 0.0, 0.02], ["Al", 2.38, 0.0, 1.85], ["Al", 2.47, -1.6, -0.89], ["Al", 2.46, 1.6, -0.89], ["Al", -2.57, 0.0, 1.83], ["Al", -0.13, 1.56, -2.75], ["Al", -0.13, -1.56, -2.75], ["Al", -0.12, -3.18, 0.04], ["Al", -0.12, 3.18, 0.04], ["Al", -2.64, 1.59, -0.88], ["Al", -2.64, -1.59, -0.88], ["Al", -0.12, -1.63, 2.76]], "+1": [["N", 0.41, 1.72, -0.87], ["N", 0.41, -1.74, -0.87], ["N", 0.34, -0.02, 2.02], ["N", -2.1, -0.01, 0.07], ["N", 2.63, -0.01, 0.1], ["Al", 2.32, 1.6, -0.82], ["Al", 2.22, -0.01, 1.94], ["Al", 2.32, -1.62, -0.82], ["Al", -0.26, 1.56, -2.65], ["Al", -0.26, -1.58, -2.64], ["Al", -0.26, 3.17, 0.12], ["Al", -0.26, -3.19, 0.11], ["Al", -2.75, 1.54, -0.79], ["Al", -2.66, -0.01, 1.86], ["Al", -0.25, 1.58, 2.83], ["Al", -2.75, -1.56, -0.79]], "0": [["N", 0.36, -1.79, -0.99], ["N", 0.36, 1.79, -0.99], ["N", 0.26, 0.0, 2.07], ["N", -2.21, 0.0, 0.02], ["N", 2.59, 0.0, 0.04], ["Al", 2.12, 0.0, 1.87], ["Al", 2.22, -1.61, -0.88], ["Al", 2.22, 1.61, -0.88], ["Al", -0.34, 1.58, -2.7], ["Al", -0.34, -1.57, -2.7], ["Al", -0.32, -3.16, 0.03], ["Al", -0.32, 3.16, 0.03], ["Al", -0.34, -1.6, 2.78], ["Al", -0.34, 1.6, 2.78], ["Al", -2.74, 0.0, 1.79], ["Al", -2.8, 1.54, -0.83]], "-1": [["N", 0.47, -1.9, -0.86], ["N", 0.47, 1.9, -0.86], ["N", -2.18, 0.0, 0.17], ["N", 0.31, 0.0, 2.18], ["N", 2.65, 0.0, 0.16], ["Al", 2.29, -1.61, -0.76], ["Al", 2.29, 1.61, -0.76], ["Al", -0.26, 1.48, -2.51], ["Al", -0.26, -1.49, -2.51], ["Al", 2.15, 0.0, 1.99], ["Al", -2.73, 1.53, -0.7], ["Al", -0.26, 3.2, 0.18], ["Al", -2.73, -1.53, -0.7], ["Al", -0.26, -3.2, 0.18], ["Al", -2.68, 0.0, 1.93], ["Al", -0.27, -1.59, 2.88]]}}}, "notes": {"on all the methods": ["Charges from +2 to −4 were calculated, in a supercell of 96 atoms whose images lie 9.8 Å apart. There, at one mean-value k-point, away from Γ, VASP relaxed 81 defect structures with PBEsol, and then, with r²SCAN, the best at each charge that the defect held. A relaxation stops, often at its first step in the second functional, once it is predicted to gain under 4 meV more in the first or 8 meV in the second (16 after its first step), and that gain is counted. One that runs out of steps may have up to 50 meV left. The size correction (after Kumagai and Oba) uses a static permittivity of 8.9 to 9.6 by axis. Of the structures in PBEsol, 40 began from random distortions, at charges of +2, +1, 0, −1, −2 and −3. Where PBEsol left other forms near the best there, the lowest few were relaxed in r²SCAN too. That stage, with its finds carried to nearby charges, lowered the first supercell's own state by 0.26 eV at −2 and 0.22 eV at −3.", "Only the nearest neighbours are listed, so longer bonds may be left out.", "Every value leaves out spin–orbit coupling, which in r²SCAN hardly changes the host's gap. It is strong in the 5d shell of Ta, so any level or spin that involves that shell is less sure.", "The host was relaxed with its symmetry kept. On a coarser k-mesh that both codes took, VASP's gap with the supercell's PAW files differs from our DFT code's in HSE06 by −0.005 eV (−0.1%), and in DD-RSH-CAM by −0.019 eV (−0.3%).", "DD-RSH-CAM's share of exact exchange comes from the electronic permittivity in r²SCAN, and wasn't made self-consistent. Fitted to the screening in the random-phase approximation on r²SCAN's bands, its inverse range is 1.45 Å⁻¹.", "The search can still miss a lower structure. In 91 settled defects of a random sample, twelve further random starting structures at each charge that they held lowered the least energy at some Fermi level by over 0.1 eV in 11, in r²SCAN's first supercell. The median of those falls was 0.4 eV (17% of the gap), and the largest 1.9 eV. Counting unstable charges too, 27 of 424 states fell by over 0.1 eV. This record's values include no such further random structures.", "At a charge of −2 and −3, the stage with random starts replaced the search's earlier state, for a gain of under 0.5 eV. That earlier state didn't go on to any larger supercell or hybrid, where it could be the lower. ", "To scale any error here, 0.1 eV is 2% of this crystal's gap in HSE06. The tests and other runs of ours that the methods' notes cite mostly used earlier builds of the programs."], "on r²SCAN": ["Aligned by the mean electrostatic potential, HSE06's valence-band top lies 0.65 eV below r²SCAN's, and its conduction-band bottom 0.08 eV above r²SCAN's, whose gap is 4.35 eV with the supercell's settings. Unless it is said below, a deep level stays put while those edges move, so its depth changes by that edge's shift.", "With r²SCAN, VASP also relaxed the states that are stable or nearly so in a larger supercell, of 240 atoms whose images lie 14.4 Å apart, and corrected them likewise. That changed their energies by −0.11 eV at +2, −0.08 eV at +1, −0.09 eV at 0, −0.15 eV at −1 and +0.12 eV at −2. The results include those changes, while the structures and the relaxation that follows a capture are the first cell's. Any other charge takes the change of the nearest one that was repeated. Counting from the valence-band top, the first cell alone gave (+2/+1) at 3.10 eV; (+1/0) at 3.74 eV; (0/−2) at 4.88 eV. A still larger cell might move the formation energy by up to as much again, either way.", "At a charge of +2, it has 4 N at 1.96 Å, where B had 4 N at 1.63 to 1.71 Å. At a charge of +1, with one unpaired electron and 88% of the atoms' spin on one Ta, it has 4 N at 1.97 to 2.10 Å, where B had 4 N at 1.63 to 1.71 Å, and lies 0.3 Å off the site. At a charge of 0, with two unpaired electrons and 89% of the atoms' spin on one Ta, it has 4 N at 2.08 to 2.21 Å, where B had 4 N at 1.63 to 1.71 Å, and lies 0.4 Å off the site. At a charge of −1, with three unpaired electrons and 81% of the atoms' spin on one Ta, it has 4 N at 2.14 to 2.20 Å, where B had 4 N at 1.63 to 1.71 Å, and lies 0.3 Å off the site.", "These energies put the crystal 135 meV per atom above its competing phases of other formulas, so it is taken as level with them, which narrows the chemical potentials' range or fixes them.", "At a charge of +1 the defect can capture a hole from the valence-band top, which frees 3.13 eV. The atoms then move, by 2.1 amu^½ Å in mass-weighted distance, and give 0.81 eV to phonons, so the emission peaks at 2.31 eV. Of that relaxation, 0.23 eV is the correction for the cell's size, mostly for the ions' polarisation beyond it. The motion and its forces are only those within the cell. By the forces that set off that motion, the phonons' mean energy is 82 meV, and so the Huang–Rhys factor is 9.9. That makes the band 0.61 eV wide at half its height in the cold, and 0.63 eV at 300 K. The two states' parabolas cross 1.6 eV up, which is the classical barrier to capture without light. Any error in HSE06's gap passes into these energies. Stiff modes rule the phonons' mean energy, so the Huang–Rhys factor is a lower bound. This isn't the light of a transition within Ta's own d or f shells, which wasn't calculated. In our tests of an earlier version of this method in GaN, emission peaks were 0.15 to 0.9 eV too low, or 4 to 26% of its gap.", "Where Ta has a partly filled d or f shell, its levels are less sure, since r²SCAN misplaces such a shell.", "N₂ is taken as no richer than at 1000 K and 1 bar, and all else is at 0 K. With the Fermi level less than 2.84 eV above the valence-band top its energy is below zero, so it would form until it had pushed the Fermi level back. No growth is in equilibrium with so unstable a crystal. ", "The supercell's shape and volume were held, and the strain around this Ta reaches its images, so the formation energies may be too high or too low.", "By this method, the last electron at a charge of −1 is bound hardly more deeply, if at all, than one that traps itself in the perfect crystal, which gains perhaps 0.32 eV with its self-interaction avoided. So it may belong or pass to the host, and that charge may not be stable. HSE06 often makes so wide a gap too narrow, by a few tenths of an eV or, in the widest, by over 2 eV, so levels may lie further from one edge or both than is given, and one just inside the true gap may be missed. The edges' error also passes into the formation energies of charged states, and of those with a shallow or localised carrier.", "The chemical potentials rest on energies at 0 K in r²SCAN, by our DFT code, of the elements, the host and any competing phases, each relaxed within its symmetry and searched for lower magnetic states in small cells. Those phases were picked from lists of known and predicted crystals by earlier calculations and learned potentials' estimates, so one may have been missed. Unmeasured cells that seem to be only the host with a little of the guest weren't counted.", "The formation energy depends only on the difference between the two chemical potentials, and other pairs may give the same."], "on HSE06": ["Our DFT code then relaxed the perfect cell and eight of the defect's structures in HSE06, on the same lattice. The perfect cell's atoms moved by up to 0.01 Å, which gained 0.01 eV, and the defect's structures were given the same moves beforehand. The valence-band top and the gap of 5.04 eV are HSE06's by our DFT code for the crystal's own cell, whose atoms were relaxed likewise, but on a k-mesh and with its symmetry kept. That narrowed the gap by 0.04 eV.", "At each structure's end our DFT code searched for a lower electronic state, with the net spin free. The atoms were held in that search, so it can miss a state that is lower only once they have moved. For the states that count it found none more than 0.03 eV lower.", "With r²SCAN, VASP also relaxed the states that are stable or nearly so in a larger supercell, of 240 atoms whose images lie 14.4 Å apart, and corrected them likewise. That changed their energies by −0.11 eV at +2, −0.08 eV at +1, −0.09 eV at 0, −0.15 eV at −1 and +0.12 eV at −2. HSE06 wasn't run in that cell, and its energies at those charges are given the same changes. Any other charge takes the change of the nearest one that was repeated.", "As the Fermi level rises through the gap, the defect's charge goes from +2 to +1, then 0, then −1, then −2. (+2/+1) lies 2.98 eV above the valence-band top and 2.06 eV below the conduction-band bottom. (+1/0) lies 3.61 eV above the valence-band top and 1.43 eV below the conduction-band bottom. (0/−1) lies 4.75 eV above the valence-band top and 0.30 eV below the conduction-band bottom. (−1/−2) lies 4.90 eV above the valence-band top and 0.14 eV below the conduction-band bottom.", "Counting from the valence-band top, the study from r²SCAN's energies, in HSE06's gap of 5.08 eV on r²SCAN's structure, has (+2/+1) at 3.13 eV; (+1/0) at 3.73 eV; (0/−1) at 4.82 eV.", "At a charge of +2, it has 4 N at 1.94 Å, where B had 4 N at 1.63 to 1.71 Å. At a charge of +1, with one unpaired electron and 66% of the atoms' spin on one Ta, it has 4 N at 1.98 to 2.09 Å, where B had 4 N at 1.63 to 1.71 Å, and lies 0.3 Å off the site. At a charge of 0, with two unpaired electrons and 64% of the atoms' spin on one Ta, it has 4 N at 2.07 to 2.21 Å, where B had 4 N at 1.63 to 1.71 Å, and lies 0.4 Å off the site. At a charge of −1, with three unpaired electrons and 57% of the atoms' spin on one Ta, it has 4 N at 2.13 to 2.20 Å, where B had 4 N at 1.63 to 1.71 Å, and lies 0.4 Å off the site. At a charge of −2, with two unpaired electrons and 65% of the atoms' spin on one Ta, it has 4 N at 2.06 to 2.22 Å, where B had 4 N at 1.63 to 1.71 Å, and lies 0.4 Å off the site.", "The defect's own relaxation in HSE06 gained 0.00 eV at +2, 0.01 eV at +1, 0.02 eV at 0, 0.01 eV at −1, 0.02 eV at −2, 0.01 eV at −3 and 0.03 eV at −4.", "At a charge of +1 the defect can capture a hole from the valence-band top, which frees 2.98 eV. The atoms then move, by 2.1 amu^½ Å in mass-weighted distance, and give 0.85 eV to phonons, so the emission peaks at 2.13 eV. Of that relaxation, 0.24 eV is the correction for the cell's size, mostly for the ions' polarisation beyond it. The motion and its forces are only those within the cell. By the forces that set off that motion, the phonons' mean energy is 84 meV, and so the Huang–Rhys factor is 10. That makes the band 0.63 eV wide at half its height in the cold, and 0.66 eV at 300 K. The two states' parabolas cross 1.3 eV up, which is the classical barrier to capture without light. Any error in HSE06's gap passes into these energies. Stiff modes rule the phonons' mean energy, so the Huang–Rhys factor is a lower bound. This isn't the light of a transition within Ta's own d or f shells, which wasn't calculated. This hybrid's light, as it's calculated here, wasn't checked against measurement.", "Where Ta has a partly filled d or f shell, its levels are less sure, since its starting structures and spins come from semilocal functionals, and a hybrid too can misplace such a shell. That near the conduction-band bottom, and at so high a charge, (−1/−2) may not lie in the gap at all, given the error of the correction for the cell's size.", "The charge −1 is stable by only 0.08 eV, which is within this method's error, so it may not be stable at all. In the study in r²SCAN, the last electron at a charge of −1 and −2 is bound hardly more deeply, if at all, than one that traps itself in the perfect crystal, which gains perhaps 0.32 eV with its self-interaction avoided. So it may belong or pass to the host, and those charges may not be stable. HSE06 often makes so wide a gap too narrow, by a few tenths of an eV or, in the widest, by over 2 eV, so levels may lie further from one edge or both than is given, and one just inside the true gap may be missed."], "on DD-RSH-CAM": ["Our DFT code then relaxed the perfect cell and eight of the defect's structures in DD-RSH-CAM, on the same lattice. The perfect cell's atoms hardly moved. The valence-band top and the gap of 5.89 eV are DD-RSH-CAM's by our DFT code for the crystal's own cell, whose atoms were relaxed likewise, but on a k-mesh and with its symmetry kept. That hardly changed the gap. DD-RSH-CAM's share of exact exchange falls from 100% at short range to 23% at long range, which is the inverse of the crystal's electronic permittivity, and is half way between at 0.3 Å.", "At each structure's end our DFT code searched for a lower electronic state, with the net spin free. The atoms were held in that search, so it can miss a state that is lower only once they have moved. For the states that count it found none more than 0.03 eV lower.", "With r²SCAN, VASP also relaxed the states that are stable or nearly so in a larger supercell, of 240 atoms whose images lie 14.4 Å apart, and corrected them likewise. That changed their energies by −0.11 eV at +2, −0.08 eV at +1, −0.09 eV at 0, −0.15 eV at −1 and +0.12 eV at −2. DD-RSH-CAM wasn't run in that cell, and its energies at those charges are given the same changes. Any other charge takes the change of the nearest one that was repeated.", "As the Fermi level rises through the gap, the defect's charge goes from +2 to +1, then 0, then −1, then −2, then −4. (+2/+1) lies 3.49 eV above the valence-band top and 2.40 eV below the conduction-band bottom. (+1/0) lies 4.12 eV above the valence-band top and 1.77 eV below the conduction-band bottom. (0/−1) lies 5.33 eV above the valence-band top and 0.57 eV below the conduction-band bottom. (−1/−2) lies 5.54 eV above the valence-band top and 0.36 eV below the conduction-band bottom. (−2/−4) lies 5.87 eV above the valence-band top and 0.02 eV below the conduction-band bottom. It takes more than one electron at once, but there the charge −3 lies 0.00 eV higher, so near that a negative U isn't shown.", "Counting from the valence-band top, the study from r²SCAN's energies, in HSE06's gap of 5.1 eV, has (+2/+1) at 3.13 eV; (+1/0) at 3.73 eV; (0/−1) at 4.82 eV. That puts (+2/+1) 1.96 eV, (+1/0) 1.36 eV and (0/−1) 0.26 eV below HSE06's conduction-band bottom.", "At a charge of +2, it has 4 N at 1.95 Å, where B had 4 N at 1.63 to 1.71 Å. At a charge of +1, with one unpaired electron and 68% of the atoms' spin on one Ta, it has 4 N at 1.98 to 2.10 Å, where B had 4 N at 1.63 to 1.71 Å, and lies 0.3 Å off the site. At a charge of 0, with two unpaired electrons and 67% of the atoms' spin on one Ta, it has 4 N at 2.08 to 2.22 Å, where B had 4 N at 1.63 to 1.71 Å, and lies 0.4 Å off the site. At a charge of −1, with three unpaired electrons and 58% of the atoms' spin on one Ta, it has 4 N at 2.14 to 2.20 Å, where B had 4 N at 1.63 to 1.71 Å, and lies 0.3 Å off the site. At a charge of −2, with two unpaired electrons and 67% of the atoms' spin on one Ta, it has 4 N at 2.06 to 2.23 Å, where B had 4 N at 1.63 to 1.71 Å, and lies 0.4 Å off the site.", "The defect's own relaxation in DD-RSH-CAM gained 0.01 eV at +2, 0.01 eV at +1, 0.02 eV at 0, 0.01 eV at −1, 0.02 eV at −2, 0.02 eV at −3 and 0.04 eV at −4.", "At a charge of +1 the defect can capture a hole from the valence-band top, which frees 3.49 eV. The atoms then move, by 2.1 amu^½ Å in mass-weighted distance, and give 0.90 eV to phonons, so the emission peaks at 2.59 eV. Of that relaxation, 0.24 eV is the correction for the cell's size, mostly for the ions' polarisation beyond it. The motion and its forces are only those within the cell. By the forces that set off that motion, the phonons' mean energy is 85 meV, and so the Huang–Rhys factor is 11. That makes the band 0.65 eV wide at half its height in the cold, and 0.68 eV at 300 K. The two states' parabolas cross 1.9 eV up, which is the classical barrier to capture without light. Any error in DD-RSH-CAM's gap passes into these energies. Stiff modes rule the phonons' mean energy, so the Huang–Rhys factor is a lower bound. This isn't the light of a transition within Ta's own d or f shells, which wasn't calculated. This hybrid's light, as it's calculated here, wasn't checked against measurement.", "Where Ta has a partly filled d or f shell, its levels are less sure, since its starting structures and spins come from semilocal functionals, and a hybrid too can misplace such a shell. That near the conduction-band bottom, and at so high a charge, (−2/−4) may not lie in the gap at all, given the error of the correction for the cell's size.", "The charge −1 is stable by only 0.10 eV, which is within this method's error, so it may not be stable at all. In the study in r²SCAN, the last electron at a charge of −1, −2 and −4 is bound hardly more deeply, if at all, than one that traps itself in the perfect crystal, which gains perhaps 0.32 eV with its self-interaction avoided. So it may belong or pass to the host, and those charges may not be stable."]}, "run_times": ["HSE06 single point, with a search for lower states, in our DFT code, 2 runs (96 atoms): 156 to 274 s each on 8 vCPUs (AMD EPYC, Intel Xeon).", "HSE06 relaxation, with a search for lower states, in our DFT code, 9 runs (96 atoms): 151 to 2,226 s each on 8 vCPUs (AMD EPYC, Intel Xeon).", "HSE06 band edges of the host in our DFT code (16 atoms): 18 s on 16 vCPUs (AMD EPYC).", "HSE06 relaxation of the host's own cell in our DFT code (16 atoms): 50 s on 8 vCPUs (AMD EPYC).", "HSE06 band edges of the host in our DFT code (16 atoms): 128 s on 8 vCPUs (Intel Xeon).", "DD-RSH-CAM single point, with a search for lower states, in our DFT code, 2 runs (96 atoms): 243 to 513 s each on 8 vCPUs (AMD EPYC, Intel Xeon).", "DD-RSH-CAM relaxation, with a search for lower states, in our DFT code, 9 runs (96 atoms): 151 to 3,291 s each on 8 vCPUs (AMD EPYC, Intel Xeon).", "DD-RSH-CAM band edges of the host in our DFT code (16 atoms): 27 s on 16 vCPUs (AMD EPYC).", "DD-RSH-CAM relaxation of the host's own cell in our DFT code (16 atoms): 93 s on 8 vCPUs (AMD EPYC).", "DD-RSH-CAM band edges of the host in our DFT code (16 atoms): 83 s on 8 vCPUs (AMD EPYC).", "HSE06 single point of a reference in our DFT code, 2 runs (1 to 12 atoms): 19 to 34 s each on 8 vCPUs (AMD EPYC).", "r²SCAN single point, with a search for lower states, in our DFT code, 5 runs (96 atoms): 30 to 244 s each on 8 vCPUs (AMD EPYC, Intel Xeon).", "r²SCAN single point of a reference in our DFT code, 2 runs (1 to 12 atoms): 3 to 5 s each on 8 vCPUs (AMD EPYC).", "G₀W₀ of the host in our DFT code (16 atoms): 20 s on 16 vCPUs (AMD EPYC).", "G₀W₀ of a doped supercell in our DFT code (96 atoms): 53 s on 16 vCPUs (AMD EPYC)."]}